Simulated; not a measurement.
{"formula": "C34H20F4O2", "space_group": "P-1", "property": "electric field gradients and quadrupole couplings", "method": {"name": "r²SCAN+rVV10", "program": "dft", "known_error": "In our tests on 74 crystals, 83 quadrupole couplings of various elements lay typically 10% from the measured ones, and within 25% four times in five, though small ones can be far off."}, "notes": ["The gradients are for atoms at rest. Vzz is the tensor's principal value of largest size. A coupling is the size of eQVzz/h, for the isotope's tabulated quadrupole moment Q (Stone, IAEA, INDC(NDS)-0833, 2021). A site's number counts its element's sites in the structure's order.", "Our tests had no ²H. Where water or a CH₃, NH₃ or NH₄ group turns, a measured coupling is an average, and can be far smaller."], "caution": "Some of these results are doubtful; see the notes after them.", "structure": {"cell": {"a": 6.023, "b": 9.164, "c": 11.481, "alpha": 65.84, "beta": 87.04, "gamma": 88.38}, "sites": [["C", "2i", 0.0204, 0.2217, 0.4009], ["C", "2i", 0.0277, 0.1363, 0.2262], ["C", "2i", 0.0413, 0.6028, 0.1497], ["C", "2i", 0.0735, 0.6801, 0.2306], ["C", "2i", 0.0808, 0.3432, 0.6614], ["C", "2i", 0.129, 0.2084, 0.2944], ["C", "2i", 0.128, 0.2941, 0.4747], ["C", "2i", 0.1854, 0.9222, 0.7349], ["C", "2i", 0.1968, 0.8365, 0.5649], ["C", "2i", 0.1973, 0.6126, 0.054], ["C", "2i", 0.2661, 0.7719, 0.21], ["C", "2i", 0.2703, 0.429, 0.6307], ["C", "2i", 0.3008, 0.9083, 0.6329], ["C", "2i", 0.3182, 0.3794, 0.441], ["C", "2i", 0.3863, 0.7023, 0.0385], ["C", "2i", 0.4038, 0.4537, 0.5174], ["C", "2i", 0.4232, 0.7838, 0.1136], ["H", "2i", 0.1042, 0.4703, 0.8362], ["H", "2i", 0.1118, 0.1247, 0.1448], ["H", "2i", 0.1768, 0.5498, 0.9935], ["H", "2i", 0.2849, 0.8244, 0.4847], ["H", "2i", 0.2958, 0.2535, 0.2642], ["H", "2i", 0.2959, 0.832, 0.2714], ["H", "2i", 0.3174, 0.4823, 0.6938], ["H", "2i", 0.3995, 0.3958, 0.3504], ["H", "2i", 0.4681, 0.9542, 0.6071], ["H", "2i", 0.4268, 0.1473, 0.9016], ["O", "2i", 0.0091, 0.2714, 0.586], ["F", "2i", 0.2836, 0.9966, 0.7985], ["F", "2i", 0.4596, 0.2906, 0.0537]], "relaxed_in": "r²SCAN+rVV10", "starting_structure": "a measured one from the Crystallography Open Database"}, "values": {"sites": {"C1": {"Vzz_1e21_V_per_m2": 2.05, "asymmetry": 0.53}, "C2": {"Vzz_1e21_V_per_m2": 2.35, "asymmetry": 0.2}, "C3": {"Vzz_1e21_V_per_m2": 2.63, "asymmetry": 0.09}, "C4": {"Vzz_1e21_V_per_m2": 2.09, "asymmetry": 0.51}, "C5": {"Vzz_1e21_V_per_m2": -3.32, "asymmetry": 0.73}, "C6": {"Vzz_1e21_V_per_m2": 2.82, "asymmetry": 0.07}, "C7": {"Vzz_1e21_V_per_m2": -3.35, "asymmetry": 0.69}, "C8": {"Vzz_1e21_V_per_m2": -4.45, "asymmetry": 0.83}, "C9": {"Vzz_1e21_V_per_m2": 2.81, "asymmetry": 0.09}, "C10": {"Vzz_1e21_V_per_m2": 2.19, "asymmetry": 0.25}, "C11": {"Vzz_1e21_V_per_m2": 2.81, "asymmetry": 0.13}, "C12": {"Vzz_1e21_V_per_m2": 1.84, "asymmetry": 0.19}, "C13": {"Vzz_1e21_V_per_m2": 2.2, "asymmetry": 0.22}, "C14": {"Vzz_1e21_V_per_m2": 1.85, "asymmetry": 0.19}, "C15": {"Vzz_1e21_V_per_m2": -4.43, "asymmetry": 0.9}, "C16": {"Vzz_1e21_V_per_m2": 1.59, "asymmetry": 0.26}, "C17": {"Vzz_1e21_V_per_m2": 2.39, "asymmetry": 0.18}, "H1": {"Vzz_1e21_V_per_m2": 2.92, "asymmetry": 0.09, "isotope": "2H", "quadrupole_coupling_size_MHz": 0.202, "highest_NQR_line_MHz": 0.156}, "H2": {"Vzz_1e21_V_per_m2": 2.9, "asymmetry": 0.06, "isotope": "2H", "quadrupole_coupling_size_MHz": 0.2, "highest_NQR_line_MHz": 0.153}, "H3": {"Vzz_1e21_V_per_m2": 2.95, "asymmetry": 0.08, "isotope": "2H", "quadrupole_coupling_size_MHz": 0.204, "highest_NQR_line_MHz": 0.157}, "H4": {"Vzz_1e21_V_per_m2": 2.9, "asymmetry": 0.06, "isotope": "2H", "quadrupole_coupling_size_MHz": 0.2, "highest_NQR_line_MHz": 0.153}, "H5": {"Vzz_1e21_V_per_m2": 2.9, "asymmetry": 0.07, "isotope": "2H", "quadrupole_coupling_size_MHz": 0.2, "highest_NQR_line_MHz": 0.153}, "H6": {"Vzz_1e21_V_per_m2": 2.92, "asymmetry": 0.06, "isotope": "2H", "quadrupole_coupling_size_MHz": 0.202, "highest_NQR_line_MHz": 0.154}, "H7": {"Vzz_1e21_V_per_m2": 3.0, "asymmetry": 0.1, "isotope": "2H", "quadrupole_coupling_size_MHz": 0.207, "highest_NQR_line_MHz": 0.161}, "H8": {"Vzz_1e21_V_per_m2": 2.97, "asymmetry": 0.1, "isotope": "2H", "quadrupole_coupling_size_MHz": 0.205, "highest_NQR_line_MHz": 0.159}, "H9": {"Vzz_1e21_V_per_m2": 2.9, "asymmetry": 0.07, "isotope": "2H", "quadrupole_coupling_size_MHz": 0.201, "highest_NQR_line_MHz": 0.154}, "H10": {"Vzz_1e21_V_per_m2": 2.88, "asymmetry": 0.06, "isotope": "2H", "quadrupole_coupling_size_MHz": 0.199, "highest_NQR_line_MHz": 0.153}, "O": {"Vzz_1e21_V_per_m2": 16.3, "asymmetry": 0.41, "Vzz_axis": "at 30° to its shortest bond (to C)", "isotope": "17O", "quadrupole_coupling_size_MHz": 10.1, "highest_NQR_line_MHz": 2.94}, "F1": {"Vzz_1e21_V_per_m2": 27.3, "asymmetry": 0.17}, "F2": {"Vzz_1e21_V_per_m2": 27.2, "asymmetry": 0.16}}}, "ground_state": {"method": "r²SCAN+rVV10", "program": "dft", "energy_above_hull_meV_per_atom": 255, "magnetic_order": "none"}, "notes_on_the_results": {"notes": ["By Löwdin's projections, O's p orbital along the axis of Vzz holds 1.26 electrons, and the two across it 1.71 each on average. These counts move charge from anions to cations, so they compare only between sites with like neighbours, and to about 0.03 electron. In our tests such counts followed large changes of a gradient, but not always those of about 10%.", "Where the asymmetry is near 1, Vzz's sign and axis say little.", "The remaining notes are on the crystal's structure and ground state.", "In our tests on crystals of molecules, so narrow a gap in r²SCAN+rVV10 was typically 25 to 40% narrower than HSE06's, which may itself be too narrow."]}, "run_times": {"this_property": ["r²SCAN+rVV10 single point with electric field gradients (60 atoms, 72 k-points): 29 s on 16 vCPUs (Intel Xeon).", "r²SCAN+rVV10 single point (60 atoms, 72 k-points): 50 s on 16 vCPUs (Intel Xeon).", "Together these used 21 vCPU-minutes."]}}